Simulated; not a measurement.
{"formula": "Ca2In5Sn", "space_group": "Pbam", "property": "Bader charges", "method": {"name": "r²SCAN, with Bader's analysis of the density", "program": "our DFT code", "known_error": "In our tests on over 100 crystals, our DFT code's and VASP's mean charges of an element differed by 0.01 e in the median, and by about 0.3 e at most, in perchlorates, where our DFT code's match a calculation with all the electrons."}, "notes": ["A Bader charge is not an oxidation state: in a salt it's usually smaller, and in an alloy it also counts how the atoms share the space.", "Our own script averages the atoms' charges, and gives any maximum of the density on a bond between two like atoms of a non-metal or metalloid to those atoms.", "Electrons between the atoms, as in an electride, count as an atom's unless the density has a maximum there.", "The values leave out spin–orbit coupling.", "The remaining notes are on the crystal's structure and ground state.", "r²SCAN puts grey tin, the reference for Sn, about 0.1 eV per atom too far below white tin, the metal (against the real difference in Mehl et al., arXiv:2010.07168). So a metal's formation energy can be about 0.1 eV too high for each Sn atom, as our fit to measured intermetallics also finds, with a wide scatter. That changes its energy above the hull only where elemental Sn is a competing phase."], "values": {"mean_charges_e": {"Ca": 1.3, "In": -0.38, "Sn": -0.73}, "mean_basin_volumes_Å3": {"Ca": 14.5, "In": 29.1, "Sn": 32.8}}, "structure": {"cell": {"a": 6.642, "b": 13.363, "c": 4.668}, "sites": [["Ca", "4g", 0.2395, 0.3783, 0], ["In", "2b", 0, 0, 0.5], ["In", "4g", 0.2383, 0.1287, 0], ["In", "4h", 0.0106, 0.7506, 0.5], ["Sn", "2d", 0, 0.5, 0.5]], "relaxed_in": "r²SCAN", "starting_structure": "a calculated one from the Alexandria database"}, "ground_state": {"method": "r²SCAN", "program": "our DFT code", "energy_above_hull_meV_per_atom": 35, "magnetic_order": "none"}, "run_times": {"this_property": ["Our DFT code, r²SCAN single point with Bader charges (16 atoms, 216 k-points): 21 s on 16 vCPUs (AMD EPYC)."]}}